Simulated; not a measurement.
{"formula": "ZrIrB4", "space_group": "Pbam", "property": "plasma frequency and Fermi velocity", "method": {"name": "r²SCAN", "program": "The DFT code and BoltzTraP2 26.3.1", "known_error": "In our tests on 28 metals, its plasma frequencies missed the measured ones by 13% in the median and were mostly too high, most of all in the magnets Fe and FeSn, at 1.7 and 2.6 times the measured."}, "notes": ["BoltzTraP2 interpolated the bands from 414 irreducible k-points. The sums over the Fermi surface are at 300 K, without spin–orbit coupling. The plasma frequency is Drude's, unscreened. All electrons are taken to have one mean free path λ, which isn't calculated. Correlations that make electrons heavier are left out."], "values": {"plasma_frequency_eV": 3.1, "rms_fermi_velocity_1e5_m_per_s": 3.22, "resistivity_times_mean_free_path_1e-16_ohm_m2": 18.8, "lowest_plasma_frequency_eV": 2.91, "highest_plasma_frequency_eV": 3.33, "resistivity_times_mean_free_path_along_best_axis_1e-16_ohm_m2": 15.8, "resistivity_times_mean_free_path_along_worst_axis_1e-16_ohm_m2": 23.4}, "structure": {"cell": {"a": 5.902, "b": 11.449, "c": 3.437}, "sites": [["Zr", "4g", 0.1287, 0.1476, 0], ["Ir", "4g", 0.1415, 0.4016, 0], ["B", "4h", 0.0303, 0.6932, 0.5], ["B", "4h", 0.1171, 0.5473, 0.5], ["B", "4h", 0.1299, 0.968, 0.5], ["B", "4h", 0.1989, 0.8121, 0.5]], "relaxed_in": "r²SCAN", "starting_structure": "a calculated one from the Alexandria database"}, "ground_state": {"method": "r²SCAN", "program": "dft", "energy_above_hull_meV_per_atom": 68, "magnetic_order": "none"}, "notes_on_the_results": {"notes": ["The plasma frequency is 3.33 eV along c, 3.05 along a and 2.91 along b, with a root mean square of 3.10. On their own k-mesh, these sums have 0.34 states per eV and atom at the Fermi level.", "The resistivity times λ is 15.8 × 10⁻¹⁶ Ω m² along c, 18.7 along a and 23.4 along b, with a harmonic mean of 18.8."]}, "run_times": {"this_property": ["r²SCAN single point with band energies, 5 runs (24 atoms, 210 k-points): from 9 s (bands at 66 k-points) to 22 s (bands at 320 k-points) on 16 vCPUs (AMD EPYC), summing to 78 s.", "BoltzTraP2, band interpolation and Boltzmann transport, 3 runs (24 atoms, 8 bands): from 3 s (66 irreducible k-points) to 5 s (414 irreducible k-points) on 4 vCPUs (Intel Xeon), summing to 12 s.", "Together these used 22 vCPU-minutes."]}}